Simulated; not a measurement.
{"formula": "Mg3HgSe4", "space_group": "P-43m", "property": "surface energy and band edges", "of": {"face": "(2 1 0)", "terminations": ["half a plane of Mg, with Se at 0.73 Å, Mg (out of MgHg) at 1.34 Å and Se at 1.95 Å beneath it as cut", "Hg (out of MgHg), with Se at 0.69 Å, half a plane of Mg at 1.34 Å and Se at 1.99 Å beneath it as cut"]}, "method": {"name": "r²SCAN+rVV10 on a slab, with HSE06 for the band edges that are marked so", "program": "dft", "known_error": "In our tests on ten faces, ionisation energies were on average 0.4 eV off in HSE06 and 0.8 in r²SCAN, and up to 1.1 and 1.7 too low (MgO), and seven faces' affinities 0.3 and 0.4 eV off on average, and up to 0.9 and 1.2; the surface energy is untested."}, "notes": ["The band edges are the crystal's own, and leave out the face's states in the gap, which either side may hold.", "The cut isn't flat, but goes round some atoms.", "The cut breaks 6.3 Mg–Se (2.56 Å) and 3.8 Hg–Se (2.67 Å) bonds per nm², for the two new faces together.", "The slab's two sides differ, so its energy and stress are their means, and any pair of numbers is in the order of the terminations.", "The slab is bare and stoichiometric. A learned potential (PET-OMat) chose its cut and starting positions, from which r²SCAN+rVV10 relaxed it, with its middle held. A reconstruction may have been missed.", "The remaining notes are on the crystal's structure and ground state.", "The gap in r²SCAN+rVV10 is typically 20 to 30% too narrow, by our tests.", "With spin–orbit coupling a gap in r²SCAN+rVV10 is usually too narrow, so it needn't be nearer the real one than the gap without."], "caution": "Some of these results are doubtful; see the notes after them.", "values": {"mean_surface_energy_J_per_m2": 0.61, "ionisation_energy_eV": [6.7, 6.14], "electron_affinity_eV": [4.87, 4.3], "ionisation_energy_hse06_eV": [6.99, 6.4], "electron_affinity_hse06_eV": [4.66, 4.07], "filled_surface_states_above_valence_top_eV": 0.32, "mean_tensile_surface_stress_averaged_over_directions_N_per_m": -0.1, "outer_atoms_move_out_from_slab_middle_A": [{"Mg": -2.04}, {"Hg": -1.16}]}, "structure": {"cell": {"a": 5.979}, "sites": [["Mg", "3c", 0, 0.5, 0.5], ["Hg", "1a", 0, 0, 0], ["Se", "4e", 0.2575, 0.2575, 0.2575]], "relaxed_in": "r²SCAN+rVV10", "starting_structure": "a calculated one, made by putting other elements into a structure from the Materials Project or the Crystallography Open Database and relaxing it with the learned potential PET-OMat", "slab": {"atoms": 48, "thickness_A": 16.0, "surface_cell": {"a": 5.98, "b": 13.37, "gamma": 90.0}}}, "ground_state": {"method": "r²SCAN+rVV10", "program": "dft", "energy_above_hull_meV_per_atom": 31, "magnetic_order": "none"}, "notes_on_the_results": {"notes": ["Relaxing moves Mg atoms by up to 2.3 Å, so the values are of a face that has rearranged, and may no longer end as it was cut.", "The values leave out spin–orbit coupling, which takes the crystal's gap from 1.84 to 1.72 eV, and can move both band edges."]}, "run_times": {"this_property": ["The learned potential PET-OMat, first guess at the structure, which DFT may not use (8 atoms): 14 s on 4 vCPUs (AMD EPYC).", "The learned potential PET-OMat, screening and relaxations of candidate slabs, 3 runs (at most 128 atoms): from 76 s (1 face) to 4.5 min (9 faces) on 16 vCPUs (AMD EPYC), summing to 7.5 min.", "r²SCAN+rVV10 single point, 9 runs (cell with vacuum): from 16 s (32 atoms, 3 k-points) to 49 s (48 atoms, 8 k-points) on 16 vCPUs (AMD EPYC), summing to 4.1 min.", "r²SCAN+rVV10 single point, 3 runs (24 atoms, cell with vacuum): from 25 s (9 k-points) to 35 s (16 k-points) on 4 vCPUs (AMD EPYC), summing to 89 s.", "r²SCAN+rVV10 single point, 3 runs (8 atoms): from 6 s to 17 s (both of those: 72 k-points) on 4 vCPUs, summing to 37 s.", "r²SCAN+rVV10 relaxation in a fixed cell, 6 runs (cell with vacuum): from 11 s (24 atoms, 9 k-points, 5 steps) to 69 s (48 atoms, 6 k-points, 6 steps) on 16 vCPUs (AMD EPYC), summing to 3.3 min.", "r²SCAN+rVV10 single point with band energies, 3 runs (cell with vacuum): from 39 s (32 atoms, 16 k-points, bands at 24 k-points) to 1.7 min (48 atoms, 8 k-points, bands at 22 k-points) on 16 vCPUs (AMD EPYC), summing to 3.4 min.", "r²SCAN+rVV10 single point with band energies, 2 runs (8 atoms, bands at 1 k-point): 7 s (32 k-points) and 8 s (54 k-points) on 4 vCPUs (AMD EPYC).", "HSE06 single point, 4 runs: from 12 s (8 atoms, 54 k-points) to 89 s (32 atoms, 3 k-points, cell with vacuum) on 16 vCPUs (AMD EPYC), summing to 3.6 min.", "Together these used 6.0 vCPU-hours.", "These runs were for 3 cuts of its faces together."]}}